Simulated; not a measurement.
{"property": "adsorption energy", "adsorbate": "butanal", "adsorbate_name": "butanal", "adsorbate_formula": "C4H8O", "surface": "bare W(110)", "series": ["Adsorption of aldehydes and ketones on bare W(110), changing the groups on the carbonyl", "Adsorption of butanal on the close-packed faces of bare metals, changing the metal", "Adsorption of butanal on the metals, nitrides and oxides that meet in selective deposition, changing the surface"], "definition": "The energy of the slab with one adsorbate, less those of the relaxed clean slab and the free adsorbate, so that a negative one means binding. It has no zero-point, thermal or spin–orbit term.", "method": "Plane-wave PAW DFT, with a dipole correction and Gaussian smearing of 0.2 eV, extrapolated to none. r²SCAN+rVV10 relaxed the slabs at a cutoff of 570 eV with a Γ-centred 3×3 mesh. rev-vdW-DF2 and vdW-DF2 each relaxed the lowest structure and its references again, with no search of its own (so a looser form may be lower in it) and with the slab scaled to its own lattice, at 510 eV (570 for vdW-DF2). The free adsorbate is in a box, at Γ with 0.01 eV of smearing, relaxed from a conformer that the learned potential OrbMol chose. The DFT code's cutoffs are the middle of a smooth edge, and its single points have its search for lower electronic states. The slab's runs have no spin.", "slab": "The slab was cut from the bulk crystal, with 4 atomic layers. The lowest 2 are held at the bulk's places. Its cell has 64 W, and one adsorbate on one side, which is 0.88 per nm².", "search": "The learned potential PET-MAD with D3 and another learned potential proposed poses from 240 starts and 48 further moves. DFT took a few steps in 10 trials, and went on to relax 3. The search was for the whole molecule, and didn't look for its reactions, whose products may lie much lower. Starts were put in contact, so a barrier may lie between the gas and a structure here.", "known_errors": "Against 16 measured energies of NH₃ and small organic molecules on Cu, Ag, Au and Pt, r²SCAN+rVV10 failed our check. It missed them by 0.22 eV on average (31% of their mean), always binding too strongly, and changes between like cases by 0.22 eV (42%). The other methods' errors in the energies were 11% in rev-vdW-DF2, 34% in vdW-DF2 and 55% in RPBE (4 cases). Against the RPA on its own structures, on Cu, Ru, Mo and TiN, r²SCAN+rVV10 bound molecules more strongly by 0.42 eV on average (44%, in 38 cases), and atoms and radicals by 0.45 eV (12%, in 17). rev-vdW-DF2 did so by 21% and 13%. In 70 random cases, two searches that were at least as thorough as this one differed by over 0.05 eV in five (by up to 1.2 eV, or about 50%), and in a sixth only one of them found a minimum with the molecule whole. So a lower structure is missed in a few per cent or more. In 25 cases, 1.3 to 2 times the area moved the energy by 0.02 eV on average (1%), and 0.19 at most. On ten metallic faces two more held layers moved CO's and O's energies by 0.06 eV on average (2%), and by 0.13 at most.", "adsorption_energy_eV": {"r²SCAN+rVV10": -2.76, "rev-vdW-DF2": -2.38, "vdW-DF2": -1.61}, "agreement": "The 3 functionals agree on the sign. They span 1.15 eV, or 42% of r²SCAN+rVV10's value.", "log10_of_the_desorption_rate_per_s": {"about": "Only an estimate, which takes the binding energy for the barrier. Its prefactor of 1e16 per second is assumed, and could be off by two or three powers of ten. Each 0.1 eV of error in the energy is about another, and r²SCAN+rVV10 mostly binds too strongly, so the true rate is probably higher, and may lie outside the range. A reaction may come first.", "150 °C": {"r²SCAN+rVV10": -17, "range_over_the_functionals": [-17, -3]}, "300 °C": {"r²SCAN+rVV10": -8, "range_over_the_functionals": [-8, 2]}}, "in_r²SCAN+rVV10": {"geometry": {"about": "A bond here is a distance within 0.4 Å of the sum of two covalent radii, or 0.3 Å with H.", "binding": "Its O is bonded to 2 W of the surface; 1 of its C is bonded to 2 W of the surface; 2 of its H are each bonded to 1 W of the surface; 1 of its C is bonded to 1 W of the surface.", "bonds_to_the_surface": {"adsorbate O (which had bonds to 1 C) to surface W": {"ang": [2.07, 2.26], "bond_index_ICOBI": [0.45, 0.33]}, "adsorbate C (which had bonds to 1 C, 1 H and 1 O) to surface W": {"ang": [2.24, 2.36], "bond_index_ICOBI": [0.38, 0.35]}, "adsorbate H (which had bonds to 1 C) to surface W": {"ang": [2.06, 2.08], "bond_index_ICOBI": [0.09, 0.07]}, "adsorbate C (which had bonds to 2 C and 2 H) to surface W": {"ang": [2.6], "bond_index_ICOBI": [0.12]}}, "height_of_its_lowest_O_over_the_outermost_W_ang": 1.64, "its_most_changed_bonds_free_and_adsorbed_ang": {"C–O": [[1.204, 1.441]], "C–H": [[1.099, 1.158], [1.115, 1.147], [1.099, 1.094], [1.093, 1.097]], "C–C": [[1.499, 1.51], [1.518, 1.526], [1.522, 1.52]]}, "angles_free_and_adsorbed_deg": {"at its bonded C": [[114.9, 120.4, 124.7], [105.0, 107.5, 117.4]]}, "largest_move_in_the_slab_but_for_H_ang": {"W": 0.12}, "shortest_distance_to_its_periodic_images_ang": 6.76}, "parts_of_the_energy_eV": {"straining_the_slab": 0.27, "straining_the_adsorbate": 2.61, "joining_the_two_in_those_shapes": -5.64}, "rVV10's_term_within_the_whole_eV": -0.52, "bader_charges_e": {"net_on_the_adsorbate's_atoms": -1.06, "at_its_closest_bonds_before_and_after": {"adsorbate C (which had bonds to 1 C, 1 H and 1 O)": [1.07, 0.01], "adsorbate O (which had bonds to 1 C)": [-1.17, -1.12], "adsorbate H (which had bonds to 1 C)": [0.01, -0.07], "adsorbate C (which had bonds to 2 C and 2 H)": [0.01, -0.01]}}, "dipole_of_the_free_adsorbate_debye": 2.65, "work_function_clean_and_covered_eV": [4.99, 4.26], "d_band_centre_of_the_clean_site_from_the_fermi_level_eV": {"W": 0.0}, "other_relaxed_structures": [{"binding": "Its O is bonded to 2 W of the surface; 1 of its C is bonded to 2 W of the surface; 1 of its H is bonded to 1 W of the surface.", "closest_bonds": ["adsorbate O (which had bonds to 1 C) to surface W, 2.07 Å", "adsorbate C (which had bonds to 1 C, 1 H and 1 O) to surface W, 2.29 Å"], "energy_from_the_same_zero_eV": -2.67}], "structure": {"about": "In Å, from the slab's nearest atom, with z along the outward normal.", "cell_ang": [[10.951, 0.0, 0.0], [-3.65, 10.325, 0.0], [0.0, 0.0, 28.0]], "adsorbate": ["C 1.40 0.02 4.16", "C 0.47 1.01 3.48", "C -0.51 0.32 2.53", "C -1.22 1.25 1.58", "O -2.66 1.18 1.54", "H 2.08 0.53 4.85", "H 2.02 -0.49 3.41", "H 0.85 -0.73 4.72", "H -0.12 1.57 4.22", "H 1.05 1.74 2.91", "H -1.24 -0.30 3.05", "H 0.12 -0.50 1.99", "H -0.99 2.32 1.91"], "nearest_atoms_of_the_slab": ["W 0.00 0.00 0.00", "W -2.76 -0.12 -0.08", "W -0.80 2.62 -0.14", "W -3.62 2.51 -0.02", "W 0.94 -2.62 -0.11", "W 1.90 2.56 -0.13", "W 2.75 -0.02 -0.12", "W -5.48 -0.07 -0.13", "W -1.79 5.14 -0.11", "W -1.80 -2.63 -0.12", "W -1.79 1.24 -2.26"]}}, "as_the_other_functionals_relaxed_it": {"rev-vdW-DF2": {"lattice_longer_by_percent": 0.3, "bond_from_its_O_to_W_ang": 2.09}, "vdW-DF2": {"lattice_longer_by_percent": 2.7, "binding": "1 of its C is bonded to 1 W of the surface; its O is bonded to 3 W of the surface.", "bond_from_its_C_to_W_ang": 2.23}}, "orbital_levels_from_the_vacuum_eV": {"about": "An empty level within 1.2 eV of the vacuum is left out.", "r²SCAN+rVV10": {"free_adsorbate": {"highest_filled": -6.1, "lowest_empty": -1.57}}}, "runs_below": "They are those on the slab with its adsorbate, and any that ran out of memory. The references' had like inputs, and are left out with their warnings. The first steps were stopped after six on purpose, which the DFT code can call a failure.", "run_times": ["relaxations with a learned potential, and not DFT (77 atoms): 19 s on one shared H100.", "search for poses with the learned potential PET-MAD-S 1.6.0 and D3 (77 atoms): 847 s on 16 vCPUs (AMD EPYC).", "r²SCAN+rVV10 first steps from several poses in the DFT code, 3 runs (77 atoms): 1,051 to 2,485 s each on 8 vCPUs (AMD EPYC).", "r²SCAN+rVV10 relaxation, 2 runs (77 atoms): 256 to 873 s each on 8 vCPUs (AMD EPYC).", "run in the DFT code that needed more memory, 2 runs: 329 to 603 s each on 8 vCPUs (AMD EPYC).", "r²SCAN+rVV10 single point (77 atoms): 537 s on 16 vCPUs (AMD EPYC).", "r²SCAN+rVV10 single point (77 atoms): 486 s on 8 vCPUs (AMD EPYC).", "rev-vdW-DF2 relaxation (77 atoms): 503 s on 8 vCPUs (AMD EPYC).", "rev-vdW-DF2 single point (77 atoms): 120 s on 8 vCPUs (AMD EPYC).", "vdW-DF2 relaxation (77 atoms): 1,655 s on 8 vCPUs (AMD EPYC).", "vdW-DF2 single point (77 atoms): 93 s on 16 vCPUs (AMD EPYC)."]}